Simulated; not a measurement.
{"formula": "CsLiBaBr4", "space_group": "P2_1/m", "property": "relaxed structure and formation energy", "method": {"name": "r²SCAN+rVV10", "program": "dft"}, "notes": ["A learned potential took the relaxation's first steps, and DFT finished it. No distortion of lower symmetry was looked for, except any that an order of spins or orbitals brings, so the crystal may be unstable against one.", "The hull is built from a list of measured and predicted phases of these elements, in the same method. Most of those were relaxed by a learned potential and then loosely by DFT, which in a few left the potential's cell as it was.", "A label such as Br1 counts that element's sites, in the structure's order.", "The formation energy is relative to bcc Cs, bcc Li, bcc Ba and solid Br₂.", "Our list of phases has no other structure of this formula, so none was compared.", "The gap of a halide in r²SCAN+rVV10 is typically 25 to 35% too narrow, by our tests."], "values": {"formation_energy_eV_per_atom": -2.16, "energy_above_hull_meV_per_atom": 24, "cohesive_energy_eV_per_atom": 3.67, "band_gap_eV": 4.81, "gap_is_direct": true, "least_direct_gap_eV": 4.81, "density_g_per_cm3": 4.11, "volume_Å3_per_atom": 34.47, "magnetic_order": "none", "dimensions_of_bonding": 3, "is_polar": false, "nearest_neighbours_Å": {"Li–Br": 2.43, "Ba–Br": 3.23, "Cs–Br": 3.55}, "neighbours": {"Cs": "8 Br at 3.55 to 3.84 Å [1 more Br at 4.44 Å]", "Li": "4 Br (1 at 2.43, 2 at 2.45 and 1 at 2.48 Å) [LiBr₄ tetrahedron, angles 102 to 116°]", "Ba": "8 Br (6 at 3.23 to 3.28 and 2 at 3.87 Å) and 2 Li at 3.79 Å [1 more Br at 4.13 Å]", "Br1": "1 Li at 2.43 Å, 1 Ba at 3.25 Å and 3 Cs (1 at 3.66 and 2 at 3.80 Å)", "Br2": "1 Li at 2.48 Å, 3 Ba (1 at 3.23 and 2 at 3.87 Å) and 1 Cs at 3.55 Å", "Br3": "1 Li at 2.45 Å, 2 Ba at 3.25 and 3.28 Å and 2 Cs at 3.68 and 3.84 Å"}, "shortest_distances_of_other_pairs_Å": {"Cs–Li": 3.98}, "lowest_mixture_of_other_formulas": [{"formula": "CsBa2Br5", "space_group": "P2_1/c", "share_of_atoms": 0.571, "formation_energy_eV_per_atom": -2.438, "structure_is_from": "the Materials Project"}, {"formula": "Cs3Li2Br5", "space_group": "Imm2", "share_of_atoms": 0.238, "formation_energy_eV_per_atom": -1.931, "structure_is_from": "the Materials Project"}, {"formula": "LiBr", "space_group": "Fm-3m", "share_of_atoms": 0.191, "formation_energy_eV_per_atom": -1.736, "structure_is_from": "the Materials Project"}], "energy_above_that_mixture_meV_per_atom": 24}, "structure": {"cell": {"a": 7.055, "b": 7.375, "c": 9.931, "beta": 110.94}, "sites": [["Cs", "2e", 0.2262, 0.25, 0.4307], ["Li", "2e", 0.6994, 0.25, 0.8008], ["Ba", "2e", 0.2747, 0.25, 0.9508], ["Br", "2e", 0.8976, 0.25, 0.6446], ["Br", "2e", 0.898, 0.25, 0.0634], ["Br", "4f", 0.467, 0.5078, 0.7663]], "relaxed_in": "r²SCAN+rVV10", "before_relaxation": {"source": "a calculated one from the Alexandria database", "space_group": "P2_1/m", "cell": {"a": 7.524, "b": 7.545, "c": 9.954, "beta": 108.57}, "sites": [["Cs", "2e", 0.2292, 0.25, 0.4346], ["Li", "2e", 0.7198, 0.25, 0.8149], ["Ba", "2e", 0.2702, 0.25, 0.9474], ["Br", "2e", 0.9163, 0.25, 0.6542], ["Br", "2e", 0.9185, 0.25, 0.071], ["Br", "4f", 0.4919, 0.5022, 0.7793]]}}, "notes_on_the_results": {"notes": ["Through its 4 Br, Li shares edges with 4 Ba. Through its 8 Br, Ba shares edges with 4 Li and 4 Ba, and corners with 2 Ba. That count leaves out Cs.", "No moments survive from a start with parallel spins.", "The band gap is direct, at Γ."], "on_the_method": {"known_error": "On compounds with a large volume per atom in our tests, it missed measured formation enthalpies by 0.06 eV per atom and volumes by 1.7% on average. Its competing phases and elements may have used any of our builds. Put on one zero, their energies agreed within 0.13 meV per atom in nine of ten, but about one magnetic run in fifty ended in another state."}}, "run_times": {"relaxation_and_ground_state": ["The learned potential PET-MAD, first guess at the structure, which DFT may not use (14 atoms): 15 s on 4 vCPUs (AMD EPYC).", "r²SCAN+rVV10 single point, 2 runs (14 atoms): 4 s (3×3×3 k-mesh, spin-polarised) and 5 s (90 k-points) on 16 vCPUs (AMD EPYC).", "r²SCAN+rVV10 relaxation (14 atoms, 3×3×3 k-mesh, 8 steps): 7 s on 16 vCPUs (AMD EPYC).", "r²SCAN+rVV10 single point with band energies, 2 runs (14 atoms, 24 k-points): 6 s (bands at 19 k-points) and 15 s (bands at 73 k-points) on 16 vCPUs.", "r²SCAN+rVV10 single point with band energies (14 atoms, 24 k-points, bands at 9 k-points): 21 s on 4 vCPUs (Intel Xeon).", "Together these used 12 vCPU-minutes."]}}